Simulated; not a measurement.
{"what": "the O 1s, Al 2p and Ti 2p XPS lines at a defect", "defect": "interstitial O", "place": "1.2 Å from the electrode's outer plane at interface 1", "stack": "amorphous HfO₂ between Ti₃AlC(001) electrodes", "series": ["XPS lines: Interstitial O, in a stack of amorphous HfO₂ between Ti₃AlC(001) electrodes, by its depth", "XPS lines: Interstitial O at the interface, for amorphous HfO₂ between electrodes, by the electrode", "XPS lines: Interstitials at interface 1, in a stack of amorphous HfO₂ between Ti₃AlC(001) electrodes, by the element"], "model": "The clean cell has 285 atoms and an area of 139 Å², with sides of 11.8 and 11.8 Å. It repeats the electrode and the oxide with no vacuum, so it's a shorted capacitor with two interfaces, whose outer planes of metal are 18.5 Å apart. The electrode is 5 atomic planes of cubic antiperovskite Ti₃AlC(001), ending in its planes of Ti and Al, as a stand-in for TiAlC. It has r²SCAN's lattice. The oxide has its exact formula, with no further oxygen for the electrode. So thin a glass lies partly in layers along the electrodes. The learned potential PET-MAD melted the oxide and cooled it over 19 ps to its bulk's density, with springs that kept the electrode whole and the layers from mixing. r²SCAN took the lowest of 3 such stacks, tried 14 local disturbances on it (none of the last round lowered it by over 0.06 eV), and relaxed its atoms and period. It is one model, and a real interface has many structures. A barrier comes from a straight line through the oxide's inner potentials, extended towards the metal, though in a glass they can bend. ", "method": "XPS binding energies by ΔSCF in VASP 6.6.1, with plane waves to 420 eV and PAW potentials, in the meta-GGA r²SCAN, the meta-GGA LAK and the GGA PBEsol, each self-consistent. A binding energy is the total energy with one core electron taken from one atom, less the ground state's, with the atoms held. The valence electrons relax about the hole. The hole is spherical and has no spin, and the other core electrons are frozen, so there are no multiplets, spin–orbit splittings, satellites or widths. The structures were relaxed beforehand in our DFT code's r²SCAN. The runs have the one k-point (¼, ¼, 0), 0.2 eV of Gaussian smearing and no spin. The electron goes to the Fermi level, so the cell stays neutral. The hole's periodic images are removed by this study's own model of a Gaussian charge between grounded plates, with the oxide's calculated optical permittivity. The metal's electrons screen the hole, partly on its own atom, whose gain is counted in the bands within about 1 eV of the Fermi level. Holes are made only in the metal and within about 5.5 Å of it, since in so small a cell a further one and its images can pull the oxide's conduction band down to the Fermi level. The defect has the lowest form that a search found near its site, from starts that were built by rule or proposed by learned potentials. It's named as it was built, and its bonds show what it became. Only a few of the added and near atoms have a hole. Most near ones were picked for a bond to an added atom or for the largest change of their potential in our DFT code, so they aren't typical. The Fermi level sets its charge. Its own images are removed by that model too, with the static permittivity and a charge that is fitted to the far atoms' levels. The PAW files are Al_GW, C, Hf_sv_GW, O and Ti_sv. Where mixing didn't settle, a run went on by direct minimisation, and any error from FEXCP is that first try's.", "known_errors": "Against measurements, this study's HSE06 values (r²SCAN's at metals) were off on average by 0.32 eV (28.4%) in 55 shifts of atoms at interfaces or defects (with the right sign in 50 of the 51 of 0.3 eV or more), 0.33 eV (12.1%) in 16 shifts between layers (with the right sign in 16 of the 16 of 0.3 eV or more) and 0.42 eV (42% of a typical shift of 1 eV) in 38 lines counted from another element's or from a metal's Fermi level. Our marks are 25% with nine right signs in ten for each of the first two groups, and 0.5 eV for the third. By those, the first misses. Without GeO₂'s values, whose miss led us to change Ge's PAW file, the first group was 0.29 eV (26.6%) off, and the first misses. 49 more measured values have no calculated one. A measured peak's assignment to a bonding is itself often inferred, and some were measured on another shell, as Ga's and Ge's 3d. Of the shifts in the first two groups, O's 12 were 0.50 eV (32.1%) off. As a test of the frozen core, HSE06's shifts between gas molecules were set against all-electron ΔSCF in PySCF: O 1s was, on average over 15 shifts, 0.02 eV (1%) off; Al 2p was, on average over 2 shifts, 0.15 eV (12%) off; Ti 2p was, in one shift, 0.29 eV (7%) too large. The oxide's binding energies include this model's interface dipole, and are probably too high: against 18 measurements, such stacks' barriers for electrons in our DFT code's HSE06 were 0.8 eV off on average (25%) with oxidised interfaces and 1.3 eV (42%) with stoichiometric ones, mostly too low. In r²SCAN, in two stacks on Ru, a 4 × 4 mesh of k-points lowered the metal's line by 0.12 to 0.13 eV, which can be most of a metal atom's shift, and six of the oxide's by up to 0.06 eV (6% of a shift of 1 eV). In four stacks, twice the area moved eight of the oxide's lines by −0.07 to +0.12 eV. It raised most those whose hole draws part of an electron into the oxide, as happens where the barrier is low. ", "notes": ["With the defect, 6 bonds beyond the defect's own atoms have formed or broken, so the changes include a rearrangement of the stack.", "With spin, our DFT code's r²SCAN gives some of the clean stack's atoms moments of up to 0.6 μB, which these runs lack."], "conventions": "A shift is positive where the binding energy is higher, and counts from a layer's mean line in the clean stack: O 1s from that of the amorphous HfO₂ and Al 2p and Ti 2p from that of the electrode. A mean line is that of the layer's regular inner atoms, with their mean initial state and the mean screening of up to three of them. In the oxide they are those 3 to 5.5 Å from the metal, which screens them more than it would a thick film, and so unevenly that this zero is uncertain by a few tenths of an eV. A shift's initial-state part is that of the core's Kohn–Sham level in the ground state, and its final-state part is the rest, which comes from how the hole is screened. Each binding energy is calculated as a difference from the same line in a gas, and put on an absolute scale by the measured O 1s at 539.9 eV in H₂O (as given in Huang, J. Chem. Theory Comput., 20, 7990, 2024), Al 2p at 79.33 eV in Al(C₅H₇O₂)₃ (as given in Schaaf, Lawrence Berkeley Laboratory preprint LBL-4176, 1975, on an old scale that is probably about 0.2 eV low) and Ti 2p₃/₂ at 465.4 eV in TiCl₄ (as given in Kahk, Faraday Discuss., 236, 364, 2022). A shift uses no measured value. Bader charges are our DFT code's, in r²SCAN, without the hole. Atoms keep their numbers in the clean stack. A depth counts from the plane that divides two layers, which an interface's own atoms can lie on either side of. Added atoms follow the last. A change is an atom's binding energy with the defect, less its own in the clean stack. Places in Å count from the defect's centre, with z across the layers.", "mean_lines_of_the_clean_stack": [{"line": "Ti 2p", "layer": "electrode", "inner_atoms": 17, "of_which_a_hole_counts_in_the_mean": 1, "shift_eV": "the zero", "Ti 2p₃/₂ binding energy from the Fermi level, eV": {"r²SCAN": 454.23, "LAK": 454.17, "PBEsol": 454.62}, "standard_deviation_of_their_initial_state_shifts_in_PBEsol_eV": 0.08}, {"line": "Al 2p", "layer": "electrode", "inner_atoms": 8, "of_which_a_hole_counts_in_the_mean": 1, "shift_eV": "the zero", "Al 2p binding energy from the Fermi level, eV": {"r²SCAN": 72.15, "LAK": 72.19, "PBEsol": 72.46}, "standard_deviation_of_their_initial_state_shifts_in_PBEsol_eV": 0.05}, {"line": "O 1s", "layer": "amorphous HfO₂", "inner_atoms": 40, "of_which_a_hole_counts_in_the_mean": 3, "shift_eV": "the zero", "O 1s binding energy from the Fermi level, eV": {"r²SCAN": 531.42, "LAK": 531.39, "PBEsol": 531.46}, "standard_deviation_of_their_initial_state_shifts_in_PBEsol_eV": 0.31, "part of the line that is screening by the other layers, in the continuum model, eV": -0.3}], "the_same_atoms_in_the_clean_stack": [{"atom": "Al89", "place": "in the electrode's outer plane at interface 1", "bonds_angstrom": {"Ti90": 2.638, "Ti88": 2.72, "Ti82": 2.733, "Ti84": 2.801, "Ti69": 2.807, "Ti72": 2.813, "Ti62": 2.824, "Ti71": 2.835, "Hf113": 3.124}, "bader_charge": -1.26, "Al 2p shift, eV": {"r²SCAN": -0.56, "LAK": -0.6, "PBEsol": -0.5}, "parts_of_PBEsol's_shift_eV": {"initial_state": -0.41, "final_state": -0.09}, "Al 2p binding energy from the Fermi level, eV": {"r²SCAN": 71.6, "LAK": 71.59, "PBEsol": 71.96}}, {"atom": "Ti90", "place": "in the electrode's outer plane at interface 1", "bonds_angstrom": {"C73": 2.127, "O149": 2.308, "Al89": 2.638, "Al94": 2.916, "Al91": 3.056, "Al96": 3.164}, "bader_charge": 1.04, "Ti 2p shift, eV": {"r²SCAN": 0.03, "LAK": 0.02, "PBEsol": 0.05}, "parts_of_PBEsol's_shift_eV": {"initial_state": 0.19, "final_state": -0.14}, "Ti 2p₃/₂ binding energy from the Fermi level, eV": {"r²SCAN": 454.26, "LAK": 454.19, "PBEsol": 454.66}}, {"atom": "O117", "place": "4.3 Å into the amorphous HfO₂ from the electrode's outer plane at interface 1", "bonds_angstrom": {"Hf239": 1.981, "Hf108": 2.069, "Hf170": 2.266}, "bond_angles_degrees": [104, 110, 136], "bader_charge": -1.33, "O 1s shift, eV": {"r²SCAN": -0.33, "LAK": -0.32, "PBEsol": -0.32}, "parts_of_PBEsol's_shift_eV": {"initial_state": -0.33, "final_state": 0.01}, "O 1s binding energy from the Fermi level, eV": {"r²SCAN": 531.09, "LAK": 531.07, "PBEsol": 531.14}, "its_gain_of_electrons_with_the_hole_in_r²SCAN": 0.0}], "with_the_defect": [{"place": "1.2 Å outside the electrode's outer plane at interface 1", "new_bonds_angstrom": {"Ti88–O286": 2.36, "Al89–O286": 1.85, "Ti90–O286": 2.22, "O109–Hf137": 2.56, "Hf113–O117": 2.2, "Hf113–O270": 2.46, "Hf113–O286": 2.02}, "broken_bonds_angstrom": {"Al89–Hf113": 3.73, "Hf113–O149": 3.22, "Hf130–O248": 2.98}, "atoms_with_a_hole": [{"atom": "O286", "which": "added", "place": "1.2 Å outside the electrode's outer plane at interface 1", "bonds_angstrom": {"Al89": 1.851, "Hf113": 2.02, "Ti90": 2.221, "Ti88": 2.358}, "bader_charge": -1.5, "O 1s shift, eV": {"r²SCAN": -0.44, "LAK": -0.49, "PBEsol": -0.36}, "parts_of_PBEsol's_shift_eV": {"initial_state": 0.09, "final_state": -0.45}, "O 1s binding energy from the Fermi level, eV": {"r²SCAN": 530.98, "LAK": 530.9, "PBEsol": 531.1}}, {"atom": "Al89", "which": "bonded to the added O", "place": "0.3 Å into the electrode from the electrode's outer plane at interface 1", "bonds_angstrom": {"O286": 1.851, "Ti69": 2.727, "Ti62": 2.731, "Ti72": 2.731, "Ti82": 2.732, "Ti84": 2.832, "Ti71": 2.849}, "bader_charge": -0.38, "Al 2p shift, eV": {"r²SCAN": 0.09, "LAK": 0.03, "PBEsol": 0.06}, "parts_of_PBEsol's_shift_eV": {"initial_state": 0.02, "final_state": 0.04}, "Al 2p binding energy from the Fermi level, eV": {"r²SCAN": 72.24, "LAK": 72.22, "PBEsol": 72.52}, "change_eV": {"r²SCAN": 0.65, "LAK": 0.63, "PBEsol": 0.56}, "parts_of_PBEsol's_change_eV": {"initial_state": 0.43, "final_state": 0.13}}, {"atom": "Ti90", "which": "bonded to the added O", "place": "in the electrode's outer plane at interface 1", "bonds_angstrom": {"C73": 2.148, "O286": 2.221, "O149": 2.284, "Al94": 2.928, "Al91": 3.138}, "bader_charge": 1.19, "Ti 2p shift, eV": {"r²SCAN": 0.35, "LAK": 0.34, "PBEsol": 0.35}, "parts_of_PBEsol's_shift_eV": {"initial_state": 0.54, "final_state": -0.19}, "Ti 2p₃/₂ binding energy from the Fermi level, eV": {"r²SCAN": 454.57, "LAK": 454.51, "PBEsol": 454.97}, "change_eV": {"r²SCAN": 0.32, "LAK": 0.31, "PBEsol": 0.31}, "parts_of_PBEsol's_change_eV": {"initial_state": 0.35, "final_state": -0.04}}, {"atom": "O117", "which": "3.9 Å from the defect's centre", "place": "4.2 Å into the amorphous HfO₂ from the electrode's outer plane at interface 1", "bonds_angstrom": {"Hf239": 2.089, "Hf108": 2.108, "Hf113": 2.199, "Hf170": 2.486}, "bader_charge": -1.38, "O 1s shift, eV": {"r²SCAN": 0.15, "LAK": 0.16, "PBEsol": 0.13}, "parts_of_PBEsol's_shift_eV": {"initial_state": 0.13, "final_state": 0.0}, "O 1s binding energy from the Fermi level, eV": {"r²SCAN": 531.57, "LAK": 531.55, "PBEsol": 531.59}, "its_gain_of_electrons_with_the_hole_in_r²SCAN": 0.0, "change_eV": {"r²SCAN": 0.48, "LAK": 0.48, "PBEsol": 0.45}, "parts_of_PBEsol's_change_eV": {"initial_state": 0.46, "final_state": -0.01}}], "near_atoms_angstrom": {"O286": [0.0, 0.0, 0.0], "Al89": [0.77, -0.72, -1.52], "Hf113": [0.2, 0.7, 1.88], "Ti90": [-1.83, -0.71, -1.04], "Ti88": [0.61, 1.95, -1.17], "O179": [0.71, 2.49, 0.83], "O110": [1.65, -0.76, 2.11], "O149": [-2.4, -1.04, 1.14], "O114": [-1.73, 1.64, 1.63], "Al94": [-2.25, 2.15, -1.48], "Hf240": [-3.38, 0.75, 0.78], "Ti71": [-0.78, 0.75, -3.41], "O185": [0.6, -3.43, 0.86], "O177": [-0.97, -0.19, 3.57], "Ti82": [3.49, -0.65, -1.22], "Ti84": [0.7, -3.52, -1.14], "O117": [1.87, 1.59, 3.02]}, "PBEsol's initial-state changes of the near atoms' lines, with no hole, eV": {"Al89 2p": 0.43, "Hf113 4f": -0.02, "Ti90 2p": 0.35, "Ti88 2p": 0.28, "O179 1s": -0.07, "O110 1s": -0.14, "O149 1s": -0.49, "O114 1s": -0.11, "Al94 2p": -0.12, "Hf240 4f": -0.09, "Ti71 2p": -0.04, "O185 1s": 0.14, "O177 1s": 0.22, "Ti82 2p": -0.03, "Ti84 2p": -0.06, "O117 1s": 0.46}}], "agreement_of_the_functionals_on_the_changes": {"margin": 0.1, "all methods": {"on_each_atom's_sign": {"agree": 3, "disagree": 0}, "on_each_pair's_order": {"agree": 3, "disagree": 0}}, "LAK against r²SCAN": {"on_each_atom's_sign": {"agree": 3, "disagree": 0}, "on_each_pair's_order": {"agree": 3, "disagree": 0}, "mean_difference": -0.01, "mean_absolute_difference_as_percent_of_the_mean_size": 2.1, "mean_absolute_difference_in_changes_between_atoms_as_percent_of_their_mean_size": 6.1}, "PBEsol against r²SCAN": {"on_each_atom's_sign": {"agree": 3, "disagree": 0}, "on_each_pair's_order": {"agree": 3, "disagree": 0}, "mean_difference": -0.0433, "mean_absolute_difference_as_percent_of_the_mean_size": 9.0, "mean_absolute_difference_in_changes_between_atoms_as_percent_of_their_mean_size": 24.2}}, "median minutes for one hole on 32 CPUs, with each functional starting from the last one's orbitals": {"PBEsol": 20.5, "r²SCAN": 13.7, "LAK": 13.5}, "run_times": ["single points of the ground state in VASP, in PBEsol, then r²SCAN, then LAK, 2 runs (285 to 286 atoms): 3,087 to 4,732 s each on 32 vCPUs (AMD EPYC).", "single points with a core hole in VASP, in PBEsol, then r²SCAN, then LAK, 11 runs (285 to 286 atoms): 1,966 to 5,712 s each on 32 vCPUs (AMD EPYC, Intel Xeon)."]}